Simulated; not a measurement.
{"material": "amorphous SiO₂/largely crystalline HfO₂ with an oxide layer of 75% Ca and 25% Ra", "family": "dipole layers between amorphous silica and largely crystalline hafnia", "design": {"dopant": "Ca", "codopant": "Ra", "share": 25}, "added_cations_1e14_per_cm2": {"Ca": 5.44, "Ra": 1.81}, "method": "Learned potentials made this structure. NEP89 quenched the two films, and PET-MAD relaxed them, and then, with every mass set to 25 u, melted the middle of the stack at 5000 K, held it at 3200 K for 4.5 ps, cooled it to 1400 K in 9 ps and then to 100 K, and relaxed it. r²SCAN at 500 eV (PAW, Γ point, dipole correction) then relaxed it for up to 12 steps, towards 0.12 eV/Å. Atoms tagged 0 stayed where the potentials put them, and those tagged 2 moved as one body. The undoped stacks' and crystalline oxides' values were calculated beforehand in the DFT code, with the same PAW files. A threshold shift is the vacuum step of a blank, which is the same stack with a layer of HfO₂, less this stack's.", "check_against_measurements": "This method missed its check: for six elements, differences between mean shifts were 0.32 V off, where 0.25 was allowed and predicting no change gives 0.44. That supports a large change's direction, and not its size. The other quantities are unchecked. No measured shift was compared for Ca. No measured shift was compared for Ra.", "limits": "There is no silicon channel, gate metal or fixed charge, and the layer was put at the interface by hand. The potentials have no explicit long-range electrostatics. PET-MAD's energies favour large dipoles more than r²SCAN's do, so it probably exaggerates differences between layers. The slab's free faces can set its gap. The melt's height is fixed by an assumed volume for each oxide, which the added thickness mostly repeats.", "note": "This is one small glass. Its step scatters from glass to glass by 0.6 to 1.2 V, depending on the layer, so only the mean of many is a prediction. A state's shares are as the DFT code divides it among the atoms, and another division would give other shares.", "zero_of_the_shifts": "The blank only adds HfO₂ to HfO₂, which should shift nothing, yet its vacuum step lies 0.26 ± 0.05 V from that of the stack with no layer, for an unknown cause. So the zero of these shifts is unsure by about that much, and those from the blank were mostly more negative than the measured ones.", "threshold_shift_of_all_cells_V": {"mean": -1.107, "standard_error": 0.083, "cells": 127, "mean_from_the_stack_with_no_layer": -0.846}, "r2SCAN": {"vacuum_step_hafnia_less_silica_eV": 1.226, "slab_gap_eV": 3.321, "highest_filled_state_shares": {"O": 0.93, "Si": 0.0, "Hf": 0.05, "Ca": 0.0, "Ra": 0.02}, "lowest_empty_state_shares": {"O": 0.68, "Si": 0.25, "Hf": 0.0, "Ca": 0.06, "Ra": 0.01}, "threshold_shift_V": -1.68, "largest_force_left_eV_per_angstrom": 0.092, "dopants": {"Ca": {"effective_coordination_number": 3.89, "oxygen_bond_angstrom": 2.285, "share_of_its_oxygens_on_Si": 0.9, "share_of_its_oxygens_on_Hf": 0.3}, "Ra": {"effective_coordination_number": 5.33, "oxygen_bond_angstrom": 2.754, "share_of_its_oxygens_on_Si": 0.38, "share_of_its_oxygens_on_Hf": 0.85}}, "Si_O_Si_bridges": 40, "oxygens_on_one_Si": 16, "O_O_bonds": 0}, "structure_from_the_learned_potentials": {"cell_angstrom": [10.5, 10.5, 29.0], "elements": "O O Si Si Si O O O Si O O Si O O Si O Si O Si Si O O O O O Si O Si O O O O Si O Si Si O O Si O O O O Si O O O O O O Si O O Si O O O O O O Si O Si O Si Si O O O Si Si O O O O O O O Hf O O Hf O Hf O Hf Hf O Hf O Hf Hf O O Hf O O O Hf O O O O O O Hf O O Hf O O Hf O O Hf O Hf O Hf O Hf Hf Hf O Hf O Hf O O O Hf O O O O O O O O O Hf O O Hf Ca Ra O O Ca Ca Ra O O O O Ca O Ca O Ca", "tags": "1110001110011001101110100001111000000010001001111010111100111110101110002211112111212211122112112221222112211121111121111221221112121211221111121111111111111111", "positions_angstrom": [[8.218, 6.748, 9.207], [2.244, 3.917, 11.838], [0.921, 6.796, 11.01], [5.177, 0.056, 6.801], [10.236, 8.836, 7.187], [8.065, 0.122, 8.5], [3.878, 5.143, 13.546], [1.091, 8.389, 10.924], [9.607, 1.201, 15.311], [1.141, 4.42, 7.58], [4.697, 5.555, 5.62], [2.388, 5.046, 13.041], [5.638, 0.111, 14.126], [2.021, 5.082, 5.216], [1.091, 3.98, 6.014], [2.045, 6.45, 12.155], [7.084, 7.289, 10.245], [6.965, 6.523, 6.764], [0.069, 9.592, 10.299], [5.783, 4.558, 9.616], [1.069, 6.187, 9.496], [5.476, 10.496, 8.364], [9.992, 6.22, 11.523], [4.266, 1.364, 6.402], [8.49, 2.088, 6.771], [3.159, 6.142, 5.746], [2.283, 10.496, 5.43], [6.734, 10.315, 9.358], [1.195, 0.272, 10.362], [2.902, 2.135, 10.105], [5.95, 6.104, 10.183], [9.384, 10.019, 6.391], [2.674, 8.983, 5.944], [4.204, 9.258, 6.522], [2.622, 1.268, 6.414], [8.585, 3.684, 6.427], [8.774, 4.814, 7.608], [2.877, 6.382, 7.333], [1.552, 1.546, 9.39], [6.706, 0.15, 6.195], [2.934, 7.616, 5.062], [1.292, 8.655, 6.776], [6.299, 2.216, 12.518], [8.154, 0.487, 6.922], [1.854, 2.555, 5.836], [9.288, 9.733, 11.173], [3.061, 4.686, 9.347], [4.762, 8.871, 16.147], [4.792, 3.869, 10.724], [9.471, 7.399, 6.994], [3.205, 3.616, 10.558], [7.084, 4.106, 5.837], [7.597, 7.357, 11.775], [5.057, 1.188, 12.978], [6.562, 8.773, 9.901], [7.041, 3.536, 9.917], [10.009, 3.853, 5.581], [5.543, 4.683, 7.984], [7.718, 3.633, 17.67], [1.344, 4.788, 14.25], [8.878, 6.727, 12.688], [8.653, 2.807, 11.662], [4.611, 9.326, 14.599], [2.164, 1.002, 7.974], [7.227, 2.35, 11.161], [2.068, 5.464, 8.397], [0.363, 2.572, 9.333], [6.871, 0.873, 10.558], [4.007, 2.216, 13.669], [8.352, 6.4, 7.626], [6.032, 5.204, 6.51], [10.206, 9.215, 8.767], [9.374, 3.314, 22.293], [1.868, 10.174, 21.674], [9.342, 1.346, 20.141], [3.546, 0.333, 17.976], [6.131, 4.285, 14.783], [3.256, 4.885, 16.279], [3.31, 8.575, 22.123], [9.356, 7.92, 13.631], [0.422, 0.227, 15.278], [1.074, 3.96, 16.24], [9.952, 8.658, 23.938], [5.937, 3.75, 20.994], [1.898, 1.58, 23.599], [3.079, 1.538, 21.936], [4.397, 3.584, 15.164], [5.088, 5.738, 21.022], [8.852, 5.066, 18.441], [4.128, 3.356, 22.089], [8.685, 1.395, 22.088], [0.49, 0.052, 20.07], [2.314, 6.799, 18.065], [6.809, 4.73, 22.834], [5.966, 10.408, 20.965], [4.981, 2.377, 16.56], [9.765, 7.008, 22.052], [7.211, 7.721, 23.864], [5.936, 6.594, 22.913], [2.036, 9.1, 16.943], [9.879, 10.149, 21.798], [1.503, 3.53, 21.8], [1.979, 8.626, 23.753], [6.837, 2.003, 21.479], [0.15, 8.635, 19.436], [0.625, 6.901, 23.513], [1.722, 6.79, 21.814], [1.774, 1.677, 20.215], [1.28, 7.036, 19.763], [2.553, 5.113, 20.058], [1.891, 5.005, 23.822], [5.005, 1.71, 18.39], [5.372, 9.178, 19.175], [8.62, 0.898, 16.584], [8.558, 1.983, 18.259], [0.31, 0.621, 18.12], [8.718, 5.218, 22.054], [4.883, 6.78, 18.327], [1.097, 3.576, 19.745], [4.971, 3.705, 19.109], [3.768, 8.593, 18.001], [3.022, 5.151, 22.114], [0.51, 3.363, 23.494], [2.116, 3.622, 18.042], [8.381, 8.518, 22.459], [9.894, 1.398, 23.781], [6.183, 7.365, 19.89], [10.389, 5.404, 19.92], [4.555, 1.35, 20.346], [7.378, 10.311, 22.457], [3.667, 5.15, 18.26], [9.915, 5.188, 23.834], [10.116, 3.288, 18.432], [5.395, 8.366, 21.676], [7.442, 6.817, 21.491], [2.943, 8.309, 20.106], [3.94, 6.741, 23.174], [4.306, 10.499, 22.361], [7.568, 9.008, 20.325], [10.282, 5.472, 16.878], [1.834, 0.556, 16.908], [2.167, 2.237, 15.722], [6.831, 1.011, 18.832], [0.686, 10.248, 23.387], [8.033, 9.795, 12.916], [8.31, 9.038, 17.824], [8.229, 5.461, 13.359], [8.743, 1.063, 13.986], [9.531, 4.065, 10.043], [8.05, 3.34, 14.037], [0.994, 7.517, 15.304], [4.334, 0.346, 11.842], [3.059, 9.76, 14.182], [10.037, 2.793, 15.467], [7.68, 6.693, 18.59], [1.988, 1.24, 13.696], [7.816, 4.421, 20.304], [3.414, 8.926, 12.002], [4.995, 8.15, 13.521], [5.928, 6.077, 13.531]]}, "structure_after_r2SCAN": {"cell_angstrom": [10.5, 10.5, 29.0], "elements": "O O Si Si Si O O O Si O O Si O O Si O Si O Si Si O O O O O Si O Si O O O O Si O Si Si O O Si O O O O Si O O O O O O Si O O Si O O O O O O Si O Si O Si Si O O O Si Si O O O O O O O Hf O O Hf O Hf O Hf Hf O Hf O Hf Hf O O Hf O O O Hf O O O O O O Hf O O Hf O O Hf O O Hf O Hf O Hf O Hf Hf Hf O Hf O Hf O O O Hf O O O O O O O O O Hf O O Hf Ca Ra O O Ca Ca Ra O O O O Ca O Ca O Ca", "tags": "1110001110011001101110100001111000000010001001111010111100111110101110002211112111212211122112112221222112211121111121111221221112121211221111121111111111111111", "positions_angstrom": [[8.22, 6.773, 9.191], [2.209, 3.967, 11.751], [0.946, 6.835, 11.005], [5.177, 0.056, 6.801], [10.236, 8.836, 7.187], [8.065, 0.122, 8.5], [3.952, 5.095, 13.368], [1.076, 8.427, 10.913], [9.803, 1.194, 15.151], [1.141, 4.42, 7.58], [4.697, 5.555, 5.62], [2.433, 5.082, 12.961], [5.758, 0.118, 13.957], [2.021, 5.082, 5.216], [1.091, 3.98, 6.014], [2.118, 6.506, 12.091], [7.096, 7.315, 10.244], [6.965, 6.523, 6.764], [0.047, 9.614, 10.299], [5.817, 4.591, 9.621], [1.105, 6.223, 9.486], [5.476, 10.496, 8.364], [10.038, 6.219, 11.518], [4.266, 1.364, 6.402], [8.49, 2.088, 6.771], [3.159, 6.142, 5.746], [2.283, 10.496, 5.43], [6.735, 10.344, 9.373], [1.17, 0.297, 10.355], [2.914, 2.122, 10.114], [5.938, 6.155, 10.147], [9.384, 10.019, 6.391], [2.674, 8.983, 5.944], [4.204, 9.258, 6.522], [2.622, 1.268, 6.414], [8.585, 3.684, 6.427], [8.774, 4.814, 7.608], [2.877, 6.382, 7.333], [1.559, 1.555, 9.391], [6.706, 0.15, 6.195], [2.934, 7.616, 5.062], [1.292, 8.655, 6.776], [6.393, 2.241, 12.463], [8.154, 0.487, 6.922], [1.854, 2.555, 5.836], [9.253, 9.752, 11.145], [3.074, 4.655, 9.297], [4.93, 8.889, 15.954], [4.817, 3.861, 10.68], [9.471, 7.399, 6.994], [3.228, 3.615, 10.535], [7.084, 4.106, 5.837], [7.658, 7.355, 11.742], [5.154, 1.156, 12.788], [6.569, 8.801, 9.907], [7.119, 3.643, 9.94], [10.009, 3.853, 5.581], [5.543, 4.683, 7.984], [7.987, 3.647, 17.434], [1.407, 4.879, 14.172], [8.898, 6.694, 12.682], [8.769, 2.816, 11.622], [4.741, 9.33, 14.421], [2.164, 1.002, 7.974], [7.332, 2.403, 11.134], [2.068, 5.464, 8.397], [0.391, 2.594, 9.293], [6.931, 0.984, 10.463], [4.032, 2.147, 13.399], [8.352, 6.4, 7.626], [6.032, 5.204, 6.51], [10.206, 9.215, 8.767], [9.652, 3.385, 22.1], [2.146, 10.246, 21.481], [9.657, 1.475, 19.958], [3.757, 0.402, 17.888], [6.145, 4.205, 14.708], [3.426, 4.899, 16.099], [3.588, 8.646, 21.93], [9.373, 7.881, 13.623], [0.632, 0.246, 15.132], [1.166, 3.995, 16.184], [10.23, 8.73, 23.744], [6.192, 3.799, 20.806], [2.177, 1.651, 23.406], [3.358, 1.61, 21.743], [4.396, 3.465, 15.011], [5.356, 5.797, 20.836], [9.038, 5.115, 18.274], [4.406, 3.428, 21.896], [8.963, 1.467, 21.895], [0.77, 0.13, 19.893], [2.52, 6.843, 17.867], [7.087, 4.802, 22.64], [6.259, 10.469, 20.777], [5.101, 2.244, 16.329], [10.043, 7.08, 21.859], [7.489, 7.793, 23.671], [6.214, 6.666, 22.719], [2.3, 9.194, 16.789], [10.157, 10.221, 21.605], [1.781, 3.602, 21.606], [2.258, 8.698, 23.56], [7.123, 2.083, 21.304], [0.441, 8.706, 19.276], [0.903, 6.972, 23.32], [2.0, 6.861, 21.621], [2.045, 1.749, 20.025], [1.527, 7.086, 19.588], [2.8, 5.167, 19.859], [2.169, 5.077, 23.629], [5.274, 1.775, 18.221], [5.642, 9.25, 18.981], [8.808, 0.892, 16.406], [8.847, 2.016, 18.06], [0.542, 0.694, 17.933], [8.996, 5.289, 21.861], [5.092, 6.843, 18.16], [1.334, 3.636, 19.568], [5.236, 3.775, 18.873], [4.002, 8.666, 17.861], [3.3, 5.222, 21.92], [0.788, 3.434, 23.3], [2.375, 3.64, 17.884], [8.659, 8.589, 22.266], [10.172, 1.469, 23.588], [6.429, 7.432, 19.697], [10.62, 5.452, 19.74], [4.849, 1.462, 20.173], [7.656, 10.383, 22.264], [3.89, 5.209, 18.056], [10.193, 5.26, 23.641], [10.42, 3.362, 18.129], [5.673, 8.437, 21.482], [7.714, 6.882, 21.289], [3.206, 8.36, 19.914], [4.218, 6.813, 22.981], [4.584, 10.57, 22.168], [7.837, 9.076, 20.155], [10.459, 5.569, 16.722], [2.099, 0.625, 16.754], [2.358, 2.309, 15.507], [7.109, 1.093, 18.656], [0.964, 10.319, 23.194], [8.063, 9.749, 12.95], [8.66, 9.072, 17.707], [8.227, 5.413, 13.293], [8.933, 1.04, 13.83], [9.631, 4.109, 10.105], [8.086, 3.312, 14.09], [1.195, 7.578, 15.218], [4.598, 0.258, 11.596], [3.204, 9.756, 13.961], [10.207, 2.791, 15.31], [7.894, 6.736, 18.394], [2.0, 1.222, 13.52], [8.083, 4.462, 20.096], [3.573, 8.883, 11.852], [5.144, 8.155, 13.351], [5.966, 6.053, 13.612]]}, "run_times": ["melt and quench of 2 cells with the learned potential PET-MAD, 64 runs (160 atoms): 3,443 to 6,582 s each on 4 vCPUs (AMD EPYC, Intel Xeon).", "r²SCAN relaxation, 127 runs (160 atoms): 231 to 2,718 s each on 16 vCPUs (AMD EPYC, Intel Xeon).", "HSE06 single point, 4 runs (160 atoms): 812 to 946 s each on 16 vCPUs (Intel Xeon)."]}